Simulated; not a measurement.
{"formula": "Ti6Os7Al16", "space_group": "Fm-3m", "property": "electric field gradients and quadrupole couplings", "method": {"name": "r²SCAN", "program": "dft", "known_error": "In our tests on 74 crystals, none a known magnet or with a U, 83 quadrupole couplings lay typically 10% from the measured ones, but small ones can be far off, and in four salts with nearly degenerate d orbitals Fe's Mössbauer splittings were mostly 1.6 to 3 times too large."}, "notes": ["The gradients are for atoms at rest. Vzz is the tensor's principal value of largest size. A coupling is the size of eQVzz/h, for the isotope's tabulated quadrupole moment Q (Stone, IAEA, INDC(NDS)-0833, 2021). A site's number counts its element's sites in the structure's order. The gradients are calculated with harder PAW data than usual, which can change the gradients at elements other than Os by about a tenth.", "Spin–orbit coupling is left out, which can move the gradients at and beside Os. In our tests it moved some heavy elements' by next to nothing, and Bi's in Bi₂Se₃ by over half."], "caution": "Some of these results are doubtful; see the notes after them.", "structure": {"cell": {"a": 12.12}, "sites": [["Ti", "24e", 0.284, 0, 0], ["Os", "4a", 0, 0, 0], ["Os", "24d", 0, 0.25, 0.25], ["Al", "32f", 0.1206, 0.1206, 0.1206], ["Al", "32f", 0.3424, 0.3424, 0.3424]], "relaxed_in": "r²SCAN", "starting_structure": "a calculated one from the Materials Project"}, "values": {"sites": {"Ti": {"Vzz_1e21_V_per_m2": 5.13, "asymmetry": 0.0, "isotope": "49Ti", "quadrupole_coupling_size_MHz": 30.6, "highest_NQR_line_MHz": 6.57}, "Al1": {"Vzz_1e21_V_per_m2": 0.11, "asymmetry": 0.51, "isotope": "27Al", "quadrupole_coupling_size_MHz": 0.38, "highest_NQR_line_MHz": 0.109}, "Al2": {"Vzz_1e21_V_per_m2": 4.26, "asymmetry": 0.0, "isotope": "27Al", "quadrupole_coupling_size_MHz": 15.1, "highest_NQR_line_MHz": 4.53}}}, "ground_state": {"method": "r²SCAN", "program": "dft", "energy_above_hull_meV_per_atom": 92, "magnetic_order": "antiferromagnetic"}, "notes_on_the_results": {"notes": ["At Os1, a coarser mesh of k-points changes the gradient by 23%.", "By Löwdin's projections, Os1's d orbitals hold 7.52 electrons, and dxy + dx²−y² − (dxz + dyz)/2 − dz² is −0.01, with z along the axis of Vzz; Os2's d orbitals hold 7.38 electrons, and dxy + dx²−y² − (dxz + dyz)/2 − dz² is +0.09, with z along the axis of Vzz. These counts move charge from anions to cations, so they compare only between sites with like neighbours, and to about 0.03 electron. A positive imbalance makes Vzz more positive, but uneven p orbitals, which aren't counted, often outweigh it.", "The structure's symmetry would allow no gradient at Os1, but the magnetic order, or a distortion too slight to be shown, breaks that symmetry.", "At Ti, Al1 and Al2, a coarser mesh of k-points may change the gradient by up to a quarter, or by 0.04 × 10²¹ V/m² where it is small.", "The gradients are those of the magnetic state, whose order, uneven filling of the orbitals or slight distortion can give a site a gradient or an asymmetry that the structure's symmetry forbids. Where it makes a site's atoms differ, the largest is given. Vzz runs from −3.56 to −2.00 at Os2. An NQR line leaves out the hyperfine field of that order, which would split it.", "The remaining notes are on the crystal's structure and ground state.", "Only some starts reach its moments, and DFT often gives such a metal moments that the real one lacks, so this one's may not be real.", "In its magnetic order, a distortion strains the crystal by up to 0.3% and shifts atoms by up to 0.01 Å, which is averaged out in the structure that is given."]}, "run_times": {"this_property": ["r²SCAN single point with electric field gradients, 2 runs (58 atoms, spin-polarised, 800 eV cutoff): 5.9 min (64 k-points) and 7.5 min (108 k-points) on 16 vCPUs (AMD EPYC).", "r²SCAN single point (58 atoms, 108 k-points, spin-polarised): 2.4 min on 16 vCPUs (AMD EPYC).", "Together these used 4.2 vCPU-hours."]}}